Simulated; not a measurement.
{"formula": "Ta4CN", "space_group": "C2/m", "property": "optical response and colour of a metal", "method": {"name": "r²SCAN", "program": "dft", "known_error": "In our tests on 21 metals, its reflectance near 633 nm missed the measured one by 4 percentage points in the median, but by 19 to 28 in copper, TiN and AuAl₂, and in an earlier test by 38 in VN."}, "notes": ["The spectrum is that of independent particles, without local fields or spin–orbit coupling. The free electrons' damping isn't calculated, but taken as 0.1 eV. The transitions between bands are smeared by 0.1 eV, and their lifetimes, which would smooth peaks and dips, are left out.", "A reflectance is a flat surface's at normal incidence, and the colour is that of its mirror reflection in daylight. They and ε are means over polarisations. The film is free-standing and has that mean ε, and the sunlight is AM1.5G. The sphere is far smaller than the wavelength, and a value for a range is a mean over photon energy.", "The lowest plasmon is taken as the first energy at which ε₁ rises through zero with an ε₂ under 2, or under 5 if that zero is sharp. The strongest peak of energy loss can lie far higher. Over 8 eV ε₁ often grazes zero, so the plasmon can be many eV wide, and another zero could have counted. Its energy hasn't been tested against measurement."], "values": {"unscreened_plasma_energy_of_free_electrons_eV": 5.58, "least_unscreened_plasma_energy_over_polarisations_eV": 5.26, "polarisation_of_plasmon_and_onset": "in the direction in which the crystal conducts best", "lowest_plasmon_eV": 22.44, "interband_onset_eV": null, "reflectance_percent": {"450 nm": 48, "550 nm": 51, "633 nm": 53, "650 nm": 53}, "permittivity_at_633_nm": {"ε1": 1.6, "ε2": 20}, "interband_ε2": {"0.5 eV": 26, "0.75 eV": 24, "1 eV": 24, "1.25 eV": 19, "1.5 eV": 20, "2 eV": 20, "3 eV": 15, "5 eV": 11}, "colour_CIELAB": {"L*": 77, "a*": 0, "b*": 3, "C*": 3}, "sunlight_absorbed_by_an_opaque_piece_percent": 43, "daylight_through_a_10_nm_film_percent": 24, "width_of_hyperbolic_range_eV": 0.0, "absorption_of_a_small_sphere_in_water_um2_per_um3": {"400 to 700 nm": 14, "700 to 1350 nm": 6.2}, "mean_interband_ε2_from_800_to_2500_nm": 22}, "structure": {"cell": {"a": 11.169, "b": 3.1, "c": 5.368, "beta": 118.79}, "sites": [["Ta", "4i", 0.1279, 0, 0.797], ["Ta", "4i", 0.3736, 0, 0.706], ["C", "2a", 0, 0, 0], ["N", "2d", 0, 0.5, 0.5]], "relaxed_in": "r²SCAN", "starting_structure": "a calculated one from the Alexandria database"}, "ground_state": {"method": "r²SCAN", "program": "dft", "energy_above_hull_meV_per_atom": 47, "magnetic_order": "none"}, "notes_on_the_results": {"notes": ["The free electrons' plasma energy is 5.58 eV (6.0 at 14° from a, 5.4 at 15° from c and 5.3 along b). The plasmon is given for light polarised in the direction in which the crystal conducts best. That polarisation's ε₁ first rises through zero at 1.50 eV, but with an ε₂ of 20 that is too damped to count as a plasmon. The lowest zero that is sharp, or has little loss, is the plasmon at 22.44 eV.", "For light polarised in the direction in which the crystal conducts best, the ε₂ of the transitions between bands is already over 1 at 0.3 eV, the lowest energy that is looked at, so no onset is given. A clear window, in which it stays under 1 just above the plasmon, is looked for only where the plasmon lies under 5 eV.", "The absorption of a small sphere of it in water has no strong, clear peak between 0.5 and 5 eV, but rises to 39 μm² per μm³ by 5 eV. The sphere's plasmon needs ε₁ near −3.5 and a small ε₂.", "From 5.79 eV to 7.01 eV, ε₁ is negative for one polarisation and positive for another, and that is the widest of several such stretches. But to count as hyperbolic it has to be larger in size than ε₂ in both, and no such range is 0.05 eV wide. Within that stretch it comes nearest at 6.52 eV, where ε is −1.8 + 9.1i along b and 2.1 + 11i perpendicular to the bc plane."]}, "run_times": {"this_property": ["r²SCAN single point with independent-particle optics (6 atoms, 768 k-points, 46 empty bands): 57 min on 4 vCPUs (AMD EPYC)."]}}